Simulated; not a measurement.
{"formula": "LaAgSn", "space_group": "Pnma", "property": "plasma frequency and Fermi velocity", "method": {"name": "r²SCAN", "program": "The DFT code and BoltzTraP2 26.3.1", "known_error": "In our tests on 28 metals, its plasma frequencies missed the measured ones by 13% in the median and were mostly too high, most of all in the magnets Fe and FeSn, at 1.7 and 2.6 times the measured."}, "notes": ["BoltzTraP2 interpolated the bands from 2016 irreducible k-points. The sums over the Fermi surface are at 300 K, without spin–orbit coupling. The plasma frequency is Drude's, unscreened. All electrons are taken to have one mean free path λ, which isn't calculated. Correlations that make electrons heavier are left out."], "caution": "The crystal's structure or ground state is in some doubt; see the notes after the results.", "structure": {"cell": {"a": 7.946, "b": 4.827, "c": 8.308}, "sites": [["La", "4c", 0.0005, 0.25, 0.2177], ["Ag", "4c", 0.3088, 0.25, 0.9203], ["Sn", "4c", 0.2205, 0.25, 0.5911]], "relaxed_in": "r²SCAN", "starting_structure": "a calculated one from the Open Quantum Materials Database"}, "values": {"plasma_frequency_eV": 1.57, "rms_fermi_velocity_1e5_m_per_s": 3.09, "resistivity_times_mean_free_path_1e-16_ohm_m2": 66.9, "lowest_plasma_frequency_eV": 1.26, "highest_plasma_frequency_eV": 1.72, "resistivity_times_mean_free_path_along_best_axis_1e-16_ohm_m2": 56.6, "resistivity_times_mean_free_path_along_worst_axis_1e-16_ohm_m2": 95.1}, "ground_state": {"method": "r²SCAN", "program": "dft", "energy_above_hull_meV_per_atom": 16, "magnetic_order": "none"}, "notes_on_the_results": {"notes": ["The plasma frequency is 1.72 eV along c, 1.68 along b and 1.26 along a, with a root mean square of 1.57. On their own k-mesh, these sums have 0.26 states per eV and atom at the Fermi level.", "The resistivity times λ is 56.6 × 10⁻¹⁶ Ω m² along c, 60.0 along b and 95.1 along a, with a harmonic mean of 66.9.", "The remaining notes are on the crystal's structure and ground state.", "The crystal lies 16 meV per atom above another structure of this formula, one built by analogy with a form of PrAgSn, in space group P6_3mc."]}, "run_times": {"this_property": ["r²SCAN single point with band energies, 10 runs (12 atoms, 144 k-points): from 23 s (bands at 52 k-points) to 80 s (bands at 1,008 k-points) on 16 vCPUs (Intel Xeon), summing to 8.1 min.", "BoltzTraP2, band interpolation and Boltzmann transport, 5 runs (12 atoms, 8 bands): from 3 s (52 irreducible k-points) to 32 s (2,016 irreducible k-points) on 4 vCPUs (AMD EPYC), summing to 52 s.", "Together these used 2.2 vCPU-hours."]}}